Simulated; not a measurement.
{"defect": "F in place of O", "place": "2.0 Å from the electrode's outer plane at interface 1", "stack": "amorphous Ta₂O₅ between TiN(001) electrodes", "series": ["F in place of O, in a stack of amorphous Ta₂O₅ between TiN(001) electrodes, by its depth", "Impurities in place of O at interface 1, in a stack of amorphous Ta₂O₅ between TiN(001) electrodes, by the element", "F in place of O at the interface, for amorphous Ta₂O₅ between electrodes, by the electrode"], "model": "The clean cell has 270 atoms and an area of 116 Å², with sides of 10.8 and 10.8 Å. It repeats the electrode and the oxide with no vacuum, so it's a shorted capacitor with two interfaces, whose outer planes of metal are 18.3 Å apart. The electrode is 5 atomic planes of rock-salt TiN(001). It has r²SCAN's lattice. The oxide has its exact formula, with no further oxygen for the electrode. So thin a glass lies partly in layers along the electrodes. The learned potential PET-MAD melted the oxide and cooled it over 19 ps to its bulk's density, with springs that kept the electrode whole and the layers from mixing. r²SCAN took the lowest of 3 such stacks, tried 28 local disturbances on it (none of the last round lowered it by over 0.06 eV), and relaxed its atoms and period. It is one model, and a real interface has many structures. A barrier comes from a straight line through the oxide's inner potentials, extended towards the metal, though in a glass they can bend. ", "method": "Plane-wave PAW DFT, with waves that fade out about a cutoff of 510 eV and end at 561, a shifted 2×2×1 k-mesh and 0.2 eV of Gaussian smearing, extrapolated to none. The meta-GGA r²SCAN relaxed all the atoms. The screened hybrid HSE06, the meta-GGA LAK and the GGA PBEsol are single points on its structures. Each functional's last run had a search for lower electronic states, and a free spin unless a note says otherwise. A hybrid gives the oxide the widest gap of these, and is the least suited to the metal. The learned potential PET-MAD relaxed 14 starts at this site. r²SCAN relaxed 1 of the resulting forms. Before r²SCAN's lowest form was chosen, another learned potential relaxed 64 distortions of the best so far, and r²SCAN relaxed 1 of the new forms that it gave. The lattice is the clean stack's. Every formation energy includes r²SCAN's step to a 4×4×1 mesh, which is −0.01 eV. The oxide's band edges are its bulk's in the same functional, lined up by the potential at its inner atoms. A glass's lie in the tails of its bands. The cell is neutral, so any charge on the defect comes from the electrodes, whose Fermi level sets it. Every value is for this cell's 8.6 × 10¹³ defects per cm², with no correction to a lone defect. Inside the oxide that density favours smaller charges, lowers a positive defect's levels and raises a negative one's. No value has vibrations or temperature.", "known_errors": "Against 10 measured barriers for electrons, in stacks with stoichiometric interfaces, HSE06 was 1.34 eV off on average (42% of their size), mostly too low. That failed our check, as it did no better between like cases than predicting no change. Against 8 measured barriers for electrons, in stacks with oxidised interfaces, HSE06 was 0.80 eV off on average (25% of their size), mostly too low. That failed our check, as it did no better between like cases than predicting no change. A defect's shift of the barrier had the measured sign in 9 of 9 cases in HSE06, as a median over sites, though 7 of those medians were under 0.1 eV. No formation energy or size of a shift was checked. Where this model's barriers differ from a real gate's, a defect inside the oxide can take another charge there, and its energy differs by about its charge times that. In r²SCAN, doubling the cell's area (at one k-point) lowered the formation energies of charged defects inside the oxide by 0.07 to 0.21 eV in HfO₂ (four cases, averaging 3.5% of their mean size) and by 0.4 to 0.5 eV in SiO₂ (three, 23%). It moved two in amorphous Al₂O₃ by −0.1 and +0.7 eV, the second of which had rebuilt the small cell's glass, and two at an interface by up to 0.06 eV. A harder search, from other random starts, agreed within 0.02 eV in 22 of 23 sampled cases, and lowered one O vacancy in a glass by 1.4 eV (23%). Both used only PET-MAD. Further starts from another learned potential lowered 5 of 50 cases by over 0.1 eV, by a median of 0.4 eV (19%) and up to 4.8, and the method says whether this case had those. No search annealed, so a lower form can still be missed, above all in a glass.", "notes": ["In r²SCAN O257, O131, O239 and O170 have moved in a chain, so in effect one O has left its site, 5.1 Å from the electrode's outer plane at interface 1, in the amorphous Ta₂O₅, for a place 4.2 Å away and 6.6 Å from the electrode's outer plane at interface 1, in the amorphous Ta₂O₅. Ta168 also moved by over 1.7 Å. So the values are of the defect together with that rearrangement.", "In r²SCAN the bonding also changed over 5 Å from the defect (N115–Ta168, Ta168–O178 and O143–Ta167), which is particular to this model, and the bands' shifts include that dipole. Atoms there moved by up to 1.9 Å, so in another cell the energy could differ by half an eV or more.", "The barrier's shift is this form's, and not the defect's in general. In r²SCAN another form, in which no atom has left its site, is 0.02 eV higher, and at this cell's density shifts it by −0.10 eV instead of +0.20.", "In LAK, r²SCAN and PBEsol the oxide's inner atoms hold a little charge at the Fermi level, in the tails of the electrode's states or in states of their own."], "conventions": "A formation energy exchanges atoms with F₂ molecules and O₂ molecules. Edges and peaks count from the Fermi level, and the near atoms' places from the defect, with z rising through the oxide from interface 1 to 2. The barrier runs from the Fermi level to the oxide's conduction edge. The bands' shift fades towards a far electrode because the two are shorted. The barrier's shift follows that of the bands back to the nearer interface, and a positive one raises the electrode's effective work function. A peak is one in the density of Kohn–Sham states on the oxide's atoms near the defect, between −5 and +2.8 eV, and isn't a charge transition level. An orbital of both spins that lay wholly on those atoms would count as two states.", "the_site_in_the_clean_stack_in_r²SCAN": [{"atom": "O206", "bonds_angstrom": ["Ta 1.94", "Ta 2.02", "Ti 2.13"], "bader_charge": -1.28}], "formation_energy_eV": {"HSE06": 0.73, "LAK": 0.98, "r²SCAN": 0.75, "PBEsol": 0.6}, "electron_barrier_of_the_clean_interface_eV": {"HSE06": 0.53, "LAK": 0.4, "r²SCAN": 0.38, "PBEsol": 0.34}, "shift_of_that_barrier_eV": {"HSE06": 0.34, "LAK": 0.23, "r²SCAN": 0.2, "PBEsol": 0.13}, "agreement_of_the_functionals": {"formation_energy": "the same sign in all, with a spread of 0.38 eV, or 50% of its mean size", "shift_of_the_barrier": "the same sign in all, with a spread of 0.21 eV, or 93% of its mean size"}, "relaxed_structure": {"r²SCAN": {"bonds_angstrom": {"F271": {"Ta228": 2.12, "Ti118": 2.17, "Ta226": 2.2}}, "new_bonds_between_host_atoms_angstrom": {"N115–Ta168": 2.09, "O131–Ta228": 1.83, "O131–Ta262": 1.99, "Ta151–O170": 2.29, "O164–Ta168": 2.0, "Ta168–O178": 2.2, "O181–Ta217": 2.36, "Ta202–O239": 2.11}, "broken_bonds_angstrom": {"O131–Ta141": 3.91, "O131–Ta168": 3.3, "O143–Ta167": 3.07, "Ta168–O239": 5.29, "O170–Ta228": 3.68, "O194–Ta217": 3.25, "Ta202–O257": 3.64, "O219–Ta230": 3.34}, "largest_move_of_a_host_atom_angstrom": {"within 5 Å": 3.05, "beyond": 1.85}, "near_atoms_angstrom": {"F271": [0.0, 0.0, 0.0], "Ta228": [-1.78, -0.03, 1.15], "Ti118": [-0.22, 0.03, -2.16], "Ta226": [2.08, 0.67, 0.18], "O220": [-1.03, 1.77, 1.71], "N107": [1.89, 0.46, -1.92], "O192": [1.75, 0.48, 2.05], "O239": [-0.65, -0.74, 2.6], "O214": [-2.13, -1.78, 0.21], "N113": [0.26, -2.01, -2.01], "O229": [2.51, -1.46, 0.11], "O199": [1.6, 2.51, 0.0], "N108": [-0.58, 2.11, -2.04], "N114": [-2.24, -0.34, -2.11], "O164": [-2.88, 1.24, 0.07], "Ti117": [2.34, -1.64, -1.99], "Ti125": [-1.78, -2.37, -1.99]}}}, "electrons": {"HSE06": {"oxide_edges_nearest_the_defect_in_the_clean_stack_eV": {"valence": -4.25, "conduction": 0.53}, "those_edges_as_the_layer_of_defects_shifts_them_eV": {"valence": -3.98, "conduction": 0.81}, "peaks_that_it_adds_in_that_gap": "none found", "bader_electrons_gained_by_the_electrode": 0.39, "bader_charges": {"F271": -0.81, "Ta228": 3.09, "Ti118": 1.92, "Ta226": 2.91}, "their_changes_from_the_clean_stack": {"Ta228": 0.02, "Ti118": -0.03, "Ta226": 0.01}, "spin_on_the_near_atoms_muB": 0.0, "shift_of_the_oxide's_bands_eV_by_distance_from_that_interface": {"5 Å": 0.28, "7 Å": 0.22, "9 Å": 0.16, "12 Å": 0.12, "14 Å": 0.07}}, "LAK": {"oxide_edges_nearest_the_defect_in_the_clean_stack_eV": {"valence": -3.52, "conduction": 0.4}, "those_edges_as_the_layer_of_defects_shifts_them_eV": {"valence": -3.35, "conduction": 0.56}, "peaks_that_it_adds_in_that_gap": "none found", "bader_electrons_gained_by_the_electrode": 0.43, "bader_charges": {"F271": -0.81, "Ta228": 3.1, "Ti118": 1.93, "Ta226": 2.94}, "their_changes_from_the_clean_stack": {"Ta228": 0.02, "Ti118": -0.03, "Ta226": 0.01}, "spin_on_the_near_atoms_muB": 0.0, "shift_of_the_oxide's_bands_eV_by_distance_from_that_interface": {"5 Å": 0.17, "7 Å": 0.16, "9 Å": 0.11, "12 Å": 0.08, "14 Å": 0.04}}, "r²SCAN": {"oxide_edges_nearest_the_defect_in_the_clean_stack_eV": {"valence": -3.34, "conduction": 0.38}, "those_edges_as_the_layer_of_defects_shifts_them_eV": {"valence": -3.19, "conduction": 0.53}, "peaks_that_it_adds_in_that_gap": "none found", "bader_electrons_gained_by_the_electrode": 0.4, "bader_charges": {"F271": -0.8, "Ta228": 3.02, "Ti118": 1.87, "Ta226": 2.85}, "their_changes_from_the_clean_stack": {"Ta228": 0.02, "Ti118": -0.03, "Ta226": 0.01}, "spin_on_the_near_atoms_muB": 0.0, "shift_of_the_oxide's_bands_eV_by_distance_from_that_interface": {"5 Å": 0.16, "7 Å": 0.13, "9 Å": 0.09, "12 Å": 0.07, "14 Å": 0.04}}, "PBEsol": {"oxide_edges_nearest_the_defect_in_the_clean_stack_eV": {"valence": -2.92, "conduction": 0.34}, "those_edges_as_the_layer_of_defects_shifts_them_eV": {"valence": -2.81, "conduction": 0.45}, "peaks_that_it_adds_in_that_gap": "none found", "bader_electrons_gained_by_the_electrode": 0.38, "bader_charges": {"F271": -0.77, "Ta228": 2.88, "Ti118": 1.77, "Ta226": 2.71}, "their_changes_from_the_clean_stack": {"Ta228": 0.02, "Ti118": -0.03, "Ta226": 0.01}, "spin_on_the_near_atoms_muB": 0.0, "shift_of_the_oxide's_bands_eV_by_distance_from_that_interface": {"5 Å": 0.12, "7 Å": 0.08, "9 Å": 0.06, "12 Å": 0.05, "14 Å": 0.02}}}, "run_times": ["search of the defect's forms with the learned potential PET-MAD (270 atoms): 213 s on 16 vCPUs (AMD EPYC).", "relaxation with r²SCAN, 4 runs (270 atoms): 133 to 881 s each on 16 vCPUs (AMD EPYC, Intel Xeon, Intel Xeon 6975P-C).", "single point with r²SCAN, 4 runs (270 atoms): 274 to 2,405 s each on 32 vCPUs (AMD EPYC, AMD EPYC 9755, Intel Xeon).", "relaxations with a learned potential, and not DFT (270 atoms): 18 s on one shared H100.", "single point with HSE06 (270 atoms): 236 s on one H200.", "single point with HSE06 (270 atoms): 425 s on one H100.", "single point with LAK, 2 runs (270 atoms): 605 to 865 s each on 32 vCPUs (AMD EPYC, Intel Xeon).", "single point with PBEsol, 2 runs (270 atoms): 385 to 622 s each on 32 vCPUs (AMD EPYC)."]}